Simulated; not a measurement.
{"material": "amorphous SiO₂/largely crystalline HfO₂ with an oxide layer of Bi", "family": "dipole layers between amorphous silica and largely crystalline hafnia", "design": {"dopant": "Bi", "codopant": null, "share": 50}, "added_cations_1e14_per_cm2": {"Bi": 7.26}, "method": "Learned potentials made this structure. NEP89 quenched the two films, and PET-MAD relaxed them, and then, with every mass set to 25 u, melted the middle of the stack at 5000 K, held it at 3200 K for 4.5 ps, cooled it to 1400 K in 9 ps and then to 100 K, and relaxed it. r²SCAN at 500 eV (PAW, Γ point, dipole correction) then relaxed it for up to 12 steps, towards 0.12 eV/Å. Atoms tagged 0 stayed where the potentials put them, and those tagged 2 moved as one body. The undoped stacks' and crystalline oxides' values were calculated beforehand in the DFT code, with the same PAW files. A threshold shift is the vacuum step of a blank, which is the same stack with a layer of HfO₂, less this stack's.", "check_against_measurements": "This method missed its check: for six elements, differences between mean shifts were 0.32 V off, where 0.25 was allowed and predicting no change gives 0.44. That supports a large change's direction, and not its size. The other quantities are unchecked. No measured shift was compared for Bi.", "limits": "There is no silicon channel, gate metal or fixed charge, and the layer was put at the interface by hand. The potentials have no explicit long-range electrostatics. PET-MAD's energies favour large dipoles more than r²SCAN's do, so it probably exaggerates differences between layers. The slab's free faces can set its gap. The melt's height is fixed by an assumed volume for each oxide, which the added thickness mostly repeats.", "note": "This is one small glass. Its step scatters from glass to glass by 0.6 to 1.2 V, depending on the layer, so only the mean of many is a prediction. A state's shares are as the DFT code divides it among the atoms, and another division would give other shares.", "zero_of_the_shifts": "The blank only adds HfO₂ to HfO₂, which should shift nothing, yet its vacuum step lies 0.26 ± 0.05 V from that of the stack with no layer, for an unknown cause. So the zero of these shifts is unsure by about that much, and those from the blank were mostly more negative than the measured ones.", "threshold_shift_of_all_cells_V": {"mean": -0.673, "standard_error": 0.064, "cells": 128, "mean_from_the_stack_with_no_layer": -0.408}, "r2SCAN": {"vacuum_step_hafnia_less_silica_eV": -0.393, "slab_gap_eV": 3.339, "highest_filled_state_shares": {"Si": 0.0, "O": 0.95, "Hf": 0.04, "Bi": 0.0}, "lowest_empty_state_shares": {"Si": 0.01, "O": 0.45, "Hf": 0.02, "Bi": 0.53}, "threshold_shift_V": -1.749, "largest_force_left_eV_per_angstrom": 0.105, "dopants": {"Bi": {"effective_coordination_number": 3.82, "oxygen_bond_angstrom": 2.212, "share_of_its_oxygens_on_Si": 0.45, "share_of_its_oxygens_on_Hf": 0.4}}, "Si_O_Si_bridges": 42, "oxygens_on_one_Si": 12, "O_O_bonds": 0}, "structure_from_the_learned_potentials": {"cell_angstrom": [10.5, 10.5, 30.0], "elements": "Si Si O O O Si O Si Si O O Si O O Si O O O O O O Si O O Si Si Si Si O O O Si O O O O Si O Si O O O O O Si O O O Si O O Si O Si O O Si O O O Si O Si O O O O O Si O Si O Hf O Hf O O O O O O O O O Hf Hf Hf Hf O O O O O O O Hf Hf Hf O O O O O Hf Hf O O O O Hf O Hf O O O Hf O Hf Hf O Hf O O Hf O O O O Hf Hf Hf O Hf O O O O O Hf O Hf O O O Bi O Bi O Bi O O Bi O O Bi Bi O Bi Bi O O O O O", "tags": "11010011101110000100101101000010011000100000001101111100010111110011101111111111112121212122211211222122222122221212212212121221212111212111122211111111111111111111", "positions_angstrom": [[6.117, 7.472, 13.844], [5.759, 7.554, 9.681], [6.332, 1.3, 5.365], [5.893, 4.722, 17.032], [5.314, 8.679, 8.572], [4.929, 1.329, 6.218], [5.229, 1.221, 12.326], [8.196, 3.658, 10.751], [1.274, 0.158, 12.336], [9.841, 3.925, 7.092], [3.468, 2.518, 10.848], [6.817, 1.428, 12.074], [9.303, 2.486, 10.988], [1.359, 10.039, 5.611], [8.41, 9.022, 7.559], [3.289, 8.158, 5.792], [5.456, 6.79, 6.588], [8.657, 4.93, 11.656], [3.045, 9.826, 7.804], [9.927, 9.384, 7.13], [4.508, 6.65, 10.187], [8.284, 3.799, 7.553], [0.747, 0.798, 10.906], [6.905, 2.943, 11.421], [10.483, 0.13, 6.256], [3.974, 10.271, 17.134], [7.74, 1.018, 6.139], [6.879, 6.454, 7.282], [4.402, 2.863, 6.298], [0.426, 1.409, 7.127], [0.757, 0.985, 13.603], [3.821, 6.833, 6.571], [3.861, 0.31, 5.528], [1.15, 3.316, 11.646], [9.82, 6.933, 12.991], [8.003, 7.577, 6.954], [0.567, 2.962, 7.518], [3.082, 6.84, 8.049], [0.35, 2.34, 10.606], [7.867, 2.301, 7.126], [8.279, 9.181, 9.151], [9.19, 0.723, 5.385], [6.716, 6.516, 8.902], [3.444, 5.372, 5.944], [4.472, 10.071, 8.578], [1.948, 3.514, 6.944], [7.171, 6.539, 13.028], [4.256, 0.083, 10.084], [2.856, 9.693, 6.174], [6.568, 9.004, 13.781], [3.313, 4.418, 12.738], [3.491, 5.793, 9.246], [6.51, 8.321, 10.867], [8.602, 5.807, 13.052], [8.104, 3.951, 9.145], [0.556, 2.949, 9.136], [3.469, 4.04, 6.894], [0.843, 9.086, 12.533], [7.447, 10.14, 6.921], [4.65, 7.298, 13.183], [2.671, 3.836, 11.379], [2.883, 0.256, 12.268], [9.827, 8.569, 12.932], [3.171, 5.672, 15.263], [3.98, 4.497, 8.399], [5.157, 0.792, 7.752], [2.5, 5.106, 10.339], [7.254, 0.38, 10.903], [3.962, 1.033, 11.355], [7.414, 4.981, 6.858], [7.748, 9.37, 10.666], [8.908, 9.025, 11.7], [7.645, 6.603, 20.486], [9.392, 4.113, 17.106], [7.61, 1.318, 20.467], [7.595, 2.76, 19.029], [0.607, 10.474, 18.696], [3.626, 1.054, 16.228], [4.137, 8.01, 19.079], [6.107, 6.91, 15.389], [5.898, 5.418, 20.68], [9.353, 2.663, 20.945], [2.376, 9.627, 24.627], [5.914, 7.951, 20.94], [2.374, 2.943, 23.101], [2.413, 3.955, 19.308], [5.873, 8.192, 23.107], [9.306, 9.225, 19.132], [4.124, 6.788, 22.621], [5.868, 2.698, 20.948], [9.376, 9.623, 24.632], [7.624, 9.31, 22.814], [2.373, 1.567, 24.574], [9.331, 7.936, 20.896], [9.401, 1.261, 15.756], [4.126, 0.277, 24.198], [2.29, 9.172, 19.238], [9.38, 3.923, 19.252], [2.374, 6.817, 24.576], [0.624, 9.31, 22.811], [0.627, 6.789, 22.62], [7.542, 7.922, 18.923], [0.624, 4.06, 22.808], [5.874, 2.944, 23.101], [7.625, 0.276, 24.2], [2.372, 4.375, 24.628], [7.623, 6.79, 22.62], [2.411, 2.678, 20.96], [4.123, 1.539, 22.617], [7.625, 5.527, 24.2], [0.627, 1.538, 22.616], [9.375, 2.942, 23.101], [7.694, 5.259, 18.87], [5.876, 4.371, 24.63], [5.803, 0.174, 20.646], [4.124, 5.527, 24.202], [7.626, 1.538, 22.617], [5.931, 9.251, 19.18], [0.625, 5.526, 24.199], [9.375, 6.814, 24.574], [0.605, 1.29, 20.461], [4.125, 4.061, 22.813], [2.363, 7.932, 20.951], [9.375, 8.192, 23.105], [9.42, 5.4, 20.674], [4.128, 9.313, 22.81], [9.374, 1.562, 24.57], [9.402, 0.165, 20.63], [2.376, 8.193, 23.104], [4.116, 1.37, 20.494], [0.625, 0.277, 24.197], [4.176, 2.79, 19.036], [4.136, 6.602, 20.526], [7.6, 10.448, 18.918], [5.874, 9.621, 24.635], [2.368, 5.422, 20.729], [9.375, 4.373, 24.628], [2.342, 0.159, 20.648], [5.89, 4.016, 19.227], [0.696, 5.234, 18.795], [0.628, 6.566, 20.482], [5.876, 1.561, 24.568], [7.625, 4.061, 22.811], [5.872, 6.812, 24.576], [4.475, 6.462, 16.828], [5.431, 9.536, 17.053], [2.84, 6.407, 13.323], [2.714, 9.217, 17.138], [7.599, 10.211, 15.187], [9.42, 9.239, 14.348], [1.072, 3.378, 15.098], [9.8, 2.495, 14.102], [0.623, 7.957, 19.013], [9.288, 9.172, 17.062], [7.812, 5.646, 16.583], [3.184, 3.036, 15.429], [2.426, 3.944, 17.196], [0.353, 10.25, 16.27], [0.708, 5.077, 16.502], [4.103, 5.306, 18.891], [0.642, 2.74, 19.075], [4.019, 0.106, 18.78], [8.778, 4.971, 14.431], [7.643, 1.233, 13.454]]}, "structure_after_r2SCAN": {"cell_angstrom": [10.5, 10.5, 30.0], "elements": "Si Si O O O Si O Si Si O O Si O O Si O O O O O O Si O O Si Si Si Si O O O Si O O O O Si O Si O O O O O Si O O O Si O O Si O Si O O Si O O O Si O Si O O O O O Si O Si O Hf O Hf O O O O O O O O O Hf Hf Hf Hf O O O O O O O Hf Hf Hf O O O O O Hf Hf O O O O Hf O Hf O O O Hf O Hf Hf O Hf O O Hf O O O O Hf Hf Hf O Hf O O O O O Hf O Hf O O O Bi O Bi O Bi O O Bi O O Bi Bi O Bi Bi O O O O O", "tags": "11010011101110000100101101000010011000100000001101111100010111110011101111111111112121212122211211222122222122221212212212121221212111212111122211111111111111111111", "positions_angstrom": [[6.033, 7.621, 13.689], [5.752, 7.553, 9.68], [6.332, 1.3, 5.365], [5.754, 4.888, 16.846], [5.314, 8.679, 8.572], [4.929, 1.329, 6.218], [5.177, 1.258, 12.295], [8.163, 3.687, 10.743], [1.206, 0.203, 12.299], [9.841, 3.925, 7.092], [3.43, 2.539, 10.8], [6.759, 1.472, 12.023], [9.279, 2.53, 11.006], [1.359, 10.039, 5.611], [8.41, 9.022, 7.559], [3.289, 8.158, 5.792], [5.456, 6.79, 6.588], [8.594, 4.998, 11.589], [3.045, 9.826, 7.804], [9.927, 9.384, 7.13], [4.507, 6.634, 10.18], [8.284, 3.799, 7.553], [0.705, 0.81, 10.846], [6.852, 2.986, 11.374], [10.483, 0.13, 6.256], [3.853, 10.43, 16.932], [7.74, 1.018, 6.139], [6.879, 6.454, 7.282], [4.402, 2.863, 6.298], [0.426, 1.409, 7.127], [0.624, 1.048, 13.52], [3.821, 6.833, 6.571], [3.861, 0.31, 5.528], [1.132, 3.332, 11.639], [9.749, 6.993, 12.922], [8.003, 7.577, 6.954], [0.567, 2.962, 7.518], [3.082, 6.84, 8.049], [0.321, 2.362, 10.605], [7.867, 2.301, 7.126], [8.279, 9.181, 9.151], [9.19, 0.723, 5.385], [6.716, 6.516, 8.902], [3.444, 5.372, 5.944], [4.472, 10.071, 8.578], [1.948, 3.514, 6.944], [7.087, 6.659, 12.898], [4.216, 0.086, 10.076], [2.856, 9.693, 6.174], [6.521, 9.14, 13.644], [3.304, 4.493, 12.664], [3.482, 5.792, 9.238], [6.486, 8.356, 10.847], [8.5, 5.901, 12.959], [8.104, 3.951, 9.145], [0.556, 2.949, 9.136], [3.469, 4.04, 6.894], [0.803, 9.124, 12.506], [7.447, 10.14, 6.921], [4.566, 7.458, 13.024], [2.642, 3.859, 11.341], [2.816, 0.317, 12.254], [9.774, 8.628, 12.893], [3.026, 5.886, 15.096], [3.98, 4.497, 8.399], [5.157, 0.792, 7.752], [2.445, 5.121, 10.288], [7.189, 0.432, 10.837], [3.911, 1.058, 11.33], [7.414, 4.981, 6.858], [7.705, 9.422, 10.643], [8.875, 9.124, 11.669], [7.506, 6.782, 20.291], [9.268, 4.278, 16.93], [7.47, 1.509, 20.265], [7.457, 2.942, 18.821], [0.483, 10.659, 18.495], [3.493, 1.2, 16.014], [4.009, 8.195, 18.885], [6.001, 7.064, 15.229], [5.756, 5.602, 20.475], [9.21, 2.844, 20.737], [2.237, 9.814, 24.42], [5.778, 8.136, 20.736], [2.235, 3.13, 22.894], [2.273, 4.146, 19.121], [5.735, 8.378, 22.9], [9.164, 9.405, 18.96], [3.985, 6.975, 22.414], [5.732, 2.883, 20.735], [9.237, 9.81, 24.425], [7.485, 9.497, 22.607], [2.235, 1.753, 24.367], [9.193, 8.118, 20.691], [9.313, 1.398, 15.671], [3.987, 0.464, 23.992], [2.161, 9.357, 19.047], [9.246, 4.103, 19.066], [2.236, 7.004, 24.37], [0.486, 9.497, 22.604], [0.488, 6.976, 22.413], [7.404, 8.101, 18.728], [0.485, 4.247, 22.602], [5.736, 3.13, 22.894], [7.487, 0.463, 23.993], [2.233, 4.562, 24.421], [7.484, 6.977, 22.414], [2.275, 2.861, 20.752], [3.984, 1.726, 22.41], [7.486, 5.713, 23.993], [0.488, 1.725, 22.409], [9.236, 3.129, 22.894], [7.557, 5.44, 18.679], [5.737, 4.558, 24.424], [5.656, 0.359, 20.449], [3.985, 5.714, 23.995], [7.487, 1.725, 22.41], [5.798, 9.436, 19.0], [0.486, 5.713, 23.992], [9.236, 7.0, 24.367], [0.474, 1.476, 20.262], [3.986, 4.248, 22.606], [2.228, 8.12, 20.74], [9.236, 8.379, 22.898], [9.288, 5.584, 20.478], [3.989, 9.5, 22.603], [9.236, 1.749, 24.363], [9.271, 0.352, 20.432], [2.237, 8.38, 22.897], [3.978, 1.558, 20.288], [0.487, 0.464, 23.99], [4.039, 2.975, 18.826], [3.996, 6.786, 20.331], [7.461, 10.634, 18.729], [5.735, 9.808, 24.428], [2.228, 5.608, 20.541], [9.236, 4.56, 24.422], [2.214, 0.343, 20.448], [5.75, 4.195, 19.025], [0.566, 5.428, 18.592], [0.491, 6.753, 20.28], [5.737, 1.748, 24.362], [7.486, 4.248, 22.604], [5.733, 6.999, 24.369], [4.345, 6.658, 16.651], [5.313, 9.703, 16.857], [2.775, 6.522, 13.124], [2.602, 9.364, 16.941], [7.526, 10.288, 15.141], [9.36, 9.291, 14.298], [0.987, 3.542, 14.907], [9.689, 2.603, 14.01], [0.49, 8.147, 18.808], [9.137, 9.349, 16.9], [7.679, 5.793, 16.412], [3.093, 3.207, 15.287], [2.281, 4.117, 17.018], [0.264, 10.377, 16.124], [0.577, 5.241, 16.304], [3.959, 5.499, 18.688], [0.505, 2.931, 18.885], [3.882, 0.29, 18.568], [8.632, 5.05, 14.324], [7.598, 1.316, 13.391]]}, "run_times": ["melt and quench of 2 cells with the learned potential PET-MAD, 64 runs (164 atoms): 2,056 to 6,137 s each on 4 vCPUs (AMD EPYC, Intel Xeon).", "r²SCAN relaxation, 128 runs (164 atoms): 102 to 1,683 s each on 16 vCPUs (AMD EPYC, Intel Xeon).", "HSE06 single point, 4 runs (164 atoms): 392 to 1,036 s each on 16 vCPUs (AMD EPYC, Intel Xeon)."]}